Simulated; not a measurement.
{"formula": "CaCu9Sn2", "space_group": "P4/mbm", "property": "relaxed structure and formation energy", "method": {"name": "r²SCAN", "program": "dft", "known_error": "On alloys and other crystals with few anions or none in our tests, it missed measured formation enthalpies by 0.05 eV per atom and volumes by 1.5% on average. Its competing phases and elements may have used any of our builds. Put on one zero, their energies agreed within 0.13 meV per atom in nine of ten, but about one magnetic run in fifty ended in another state."}, "notes": ["A learned potential took the relaxation's first steps, and DFT finished it. No distortion of lower symmetry was looked for, except any that an order of spins or orbitals brings, so the crystal may be unstable against one.", "The values with spin–orbit coupling rest on a further run, with no atom moved. All the others leave it out.", "The hull is built from a list of measured and predicted phases of these elements, in the same method. Most of those were relaxed by a learned potential and then loosely by DFT, which in a few left the potential's cell as it was.", "In our tests the cohesive energies of 22 transition metals missed by 0.4 eV per atom on average, and a compound carries its elements' errors in proportion.", "The states at the Fermi level are averaged over about 0.1 eV.", "A label such as Cu1 counts that element's sites, in the structure's order.", "The formation energy is relative to fcc Ca, fcc Cu and grey Sn.", "Our list of phases has no other structure of this formula, so none was compared.", "r²SCAN puts grey tin, the reference for Sn, about 0.1 eV per atom too far below white tin, the metal (against the real difference in Mehl et al., arXiv:2010.07168). So a metal's formation energy can be about 0.1 eV too high for each Sn atom, as our fit to measured intermetallics also finds, with a wide scatter. That changes its energy above the hull only where elemental Sn is a competing phase."], "values": {"formation_energy_eV_per_atom": -0.1, "energy_above_hull_meV_per_atom": 41, "cohesive_energy_eV_per_atom": 3.74, "band_gap_eV": 0.0, "states_at_fermi_level_per_eV_per_atom": 0.32, "unenhanced_sommerfeld_coefficient_mJ_per_K2_per_mol_of_atoms": 0.76, "density_g_per_cm3": 8.05, "volume_Å3_per_atom": 14.6, "magnetic_order": "none", "formation_energy_with_spin_orbit_eV_per_atom": -0.099, "band_gap_with_spin_orbit_eV": 0.0, "states_at_fermi_level_with_spin_orbit_per_eV_per_atom": 0.32, "dimensions_of_bonding": 3, "is_polar": false, "nearest_neighbours_Å": {"Cu–Cu": 2.4, "Cu–Sn": 2.66, "Ca–Cu": 3.09}, "neighbours": {"Ca": "16 Cu (8 at 3.09 and 8 at 3.33 Å) and 4 Sn at 3.29 Å", "Cu1": "8 Cu (4 at 2.40 and 4 at 2.54 Å) and 4 Sn at 2.93 Å [icosahedron]", "Cu2": "8 Cu at 2.53 to 2.69 Å, 2 Sn at 2.91 Å and 2 Ca at 3.09 Å [distorted icosahedron]", "Cu3": "7 Cu at 2.40 to 2.59 Å, 3 Sn (1 at 2.66 and 2 at 2.82 Å) and 2 Ca at 3.33 Å [icosahedron]", "Sn": "12 Cu at 2.66 to 2.93 Å, 1 Sn at 3.04 Å and 2 Ca at 3.29 Å"}, "lowest_mixture_of_other_formulas": [{"formula": "Cu", "share_of_atoms": 0.583}, {"formula": "CaCu2Sn2", "space_group": "C2/m", "share_of_atoms": 0.417, "formation_energy_eV_per_atom": -0.338, "structure_is_from": "the Materials Project"}], "energy_above_that_mixture_meV_per_atom": 41}, "structure": {"cell": {"a": 8.365, "c": 5.008}, "sites": [["Ca", "2a", 0, 0, 0], ["Cu", "2c", 0, 0.5, 0.5], ["Cu", "8j", 0.0681, 0.2047, 0.5], ["Cu", "8k", 0.1721, 0.6721, 0.246], ["Sn", "4g", 0.3716, 0.8716, 0]], "relaxed_in": "r²SCAN", "before_relaxation": {"source": "a calculated one from the Alexandria database", "space_group": "P4/mbm", "cell": {"a": 8.491, "c": 5.042}, "sites": [["Ca", "2a", 0, 0, 0], ["Cu", "2c", 0, 0.5, 0.5], ["Cu", "8j", 0.0672, 0.2041, 0.5], ["Cu", "8k", 0.1723, 0.6723, 0.246], ["Sn", "4g", 0.3708, 0.8708, 0]]}}, "notes_on_the_results": {"notes": ["The relaxed crystal is itself among the listed phases, one from Alexandria.", "No lower state came from starting with parallel spins."]}, "run_times": {"relaxation_and_ground_state": ["The learned potential PET-MAD, first guess at the structure, which DFT may not use (24 atoms): 16 s on 4 vCPUs (AMD EPYC).", "r²SCAN single point, 2 runs (24 atoms): 29 s (90 k-points, light settings) and 51 s (24 k-points, spin-polarised) on 4 vCPUs (Intel Xeon).", "r²SCAN single point, 3 runs (24 atoms): from 18 s (250 k-points) to 36 s (90 k-points, spin-polarised, light settings) on 16 vCPUs (Intel Xeon), summing to 72 s.", "r²SCAN relaxation (24 atoms, 128 k-points, 4 steps): 31 s on 16 vCPUs (Intel Xeon).", "r²SCAN single point with band energies (24 atoms, 128 k-points, bands at 74 k-points): 23 s on 16 vCPUs (Intel Xeon).", "r²SCAN single point with density of states (24 atoms, 54 k-points, 432-point k-mesh for the density of states): 18 s on 16 vCPUs (AMD EPYC).", "r²SCAN+SOC single point with density of states (24 atoms, 54 k-points, 432-point k-mesh for the density of states): 1.9 min on 16 vCPUs (Intel Xeon).", "Together these used 75 vCPU-minutes."]}}